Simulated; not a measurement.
{"formula": "Ca4IrSn8", "space_group": "Pmm2", "property": "orbital make-up of the electronic states", "method": {"name": "r²SCAN, with Löwdin's projections of the states", "program": "our DFT code", "known_error": "In our tests on 61 crystals, our DFT code and VASP agreed within 0.05 eV on a centre and 1 point on a share nine times in ten, but another choice of orbitals often changes a share by 10 to 60% of itself, and typically moves a centre by 0.1 eV, or by 0.3 for an early metal's d and 0.7 for a metal's p."}, "notes": ["Our DFT code projects the states on free atoms' orbitals, made orthogonal by Löwdin's method, and our own script averages over energy, so counts and shares are approximate.", "A shell's centre is the mean energy of the middle 80% of its filled states, over all its element's atoms, and its marks are the means around their 10% and 90% points. Its count includes its share of the bonds, so a formally empty shell has one too.", "Energies are from the Fermi level, and states are counted down to −12 eV, or −17 for Sn 5s and Sn 5p. A shell may have gaps between its marks, so its centre is a mean and needn't be a level. Weight in a distant band can pull a mark far out, and the centre too.", "Densities of states are of both spins, and are converged to about 5%, except beside narrow peaks and in dips. Those at the Fermi level are averaged over about 0.1 eV, so beside a steep edge they take in its tail.", "The rest of the states lies in shells that aren't named, such as most elements' outer s, or in no orbital, as between the atoms. Most metals' empty p shells aren't projected on, so their neighbours' counts and shares take in part of that weight.", "The empty d shell of Ca is projected on for the shares, and not for the counts.", "The d shell of Ca is wide enough to take in part of the neighbours' states, so its weight at the Fermi level can be too high.", "These states are calculated without spin–orbit coupling, which would split Ir 5d and Sn 5p."], "values": {"filled_shells": {"Ir 5d": {"electrons_per_atom": 8.3, "centre_eV": -2.92, "lower_mark_eV": -4.8, "upper_mark_eV": -1.1}, "Sn 5s": {"electrons_per_atom": 1.6, "centre_eV": -7.15, "lower_mark_eV": -9.4, "upper_mark_eV": -2.8}, "Sn 5p": {"electrons_per_atom": 2.9, "centre_eV": -2.53, "lower_mark_eV": -6.6, "upper_mark_eV": -0.5}}, "states_at_the_fermi_level_per_eV_per_atom": 0.51, "mean_states_per_eV_per_atom_in_ranges_from_the_fermi_level": {"−1.5 to 0 eV": 0.54, "−0.3 to 0 eV": 0.49, "0 to 0.3 eV": 0.49, "0 to 1.5 eV": 0.44}, "shares_at_the_fermi_level_percent": {"Sn 5p": 55, "Ca 3d": 24, "Ir 5d": 8, "Sn 5s": 8, "the rest": 5}, "states_at_the_fermi_level_per_eV_per_atom_of_its_element": {"Ca 3d": 0.4, "Ir 5d": 0.56, "Sn 5s": 0.065, "Sn 5p": 0.45}}, "structure": {"cell": {"a": 4.533, "b": 4.69, "c": 16.354}, "sites": [["Ca", "1a", 0, 0, 0], ["Ca", "1b", 0, 0.5, 0.481], ["Ca", "1c", 0.5, 0, 0.1758], ["Ca", "1d", 0.5, 0.5, 0.6952], ["Ir", "1a", 0, 0, 0.7887], ["Sn", "1a", 0, 0, 0.3334], ["Sn", "1a", 0, 0, 0.631], ["Sn", "1b", 0, 0.5, 0.1533], ["Sn", "1b", 0, 0.5, 0.8623], ["Sn", "1c", 0.5, 0, 0.518], ["Sn", "1c", 0.5, 0, 0.8626], ["Sn", "1d", 0.5, 0.5, 0.0159], ["Sn", "1d", 0.5, 0.5, 0.3166]], "relaxed_in": "r²SCAN", "starting_structure": "a calculated one from the Alexandria database"}, "ground_state": {"method": "r²SCAN", "program": "our DFT code", "energy_above_hull_meV_per_atom": 115, "magnetic_order": "none"}, "notes_on_the_results": {"notes": ["Within 1.5 eV of the Fermi level the density of states, per eV and atom and averaged over about 0.1 eV, is highest (0.61) at −0.90 eV. Within 1.5 eV of the Fermi level it is lowest (0.34) at the upper end of that range."]}, "run_times": {"this_property": ["Our DFT code, r²SCAN single point with density of states, 2 runs (13 atoms, 192 k-points, 840-point k-mesh for the density of states): 2.5 to 3.4 min each on 16 vCPUs (Intel Xeon).", "Of these, the runs added for the analysis of the shells (methods run: r²SCAN) used 40 vCPU-minutes.", "Of these, the runs added for the analysis of the Fermi level (methods run: r²SCAN) used 54 vCPU-minutes.", "A calculation may also rest on runs that weren't added for it."]}}